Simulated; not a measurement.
{"formula": "CuC4N2H4Cl2", "space_group": "C2/m", "property": "altermagnetism and spin splitting", "method": {"name": "r²SCAN+rVV10", "program": "dft", "known_error": "Its classing of a given order agreed with a second analysis for all 137 antiferromagnets in our tests, so it is as sure as the calculated order and structure."}, "notes": ["The remaining notes are on the crystal's structure and ground state.", "r²SCAN binds monovalent Cu in halides too weakly against divalent Cu and the metal, by 0.3 to 0.5 eV for each Cu atom in our tests against measurement. So it makes the real CuCl, CuBr and CuI unstable, and halides with less Cu too stable.", "Without a U, the gap in r²SCAN+rVV10 of a compound with moments on an open d shell can be several times too narrow.", "r²SCAN+rVV10 can choose the wrong magnetic order, or give one to a crystal that really has none."], "structure": {"cell": {"a": 11.844, "b": 6.785, "c": 3.653, "beta": 96.85}, "sites": [["Cu", "2a", 0, 0, 0], ["C", "8j", 0.0922, 0.3979, 0.9353], ["N", "4g", 0, 0.2964, 0], ["H", "8j", 0.1664, 0.316, 0.8782], ["Cl", "4i", 0.1523, 0, 0.4487]], "relaxed_in": "r²SCAN+rVV10", "starting_structure": "a measured one from the Crystallography Open Database"}, "values": {"is_altermagnet": false, "largest_spin_moment_within_a_sphere_μB": 0.6}, "ground_state": {"method": "r²SCAN+rVV10", "program": "dft", "energy_above_hull_meV_per_atom": 218, "magnetic_order": "antiferromagnetic"}, "notes_on_the_results": {"notes": ["In the calculated order, spins are opposed in all of the Cu–Cu pairs at 3.65 Å. The real crystal's pattern can be another.", "It isn't an altermagnet, since a translation takes one spin's atoms to the other's, which makes the two spins' bands the same at every k-point. None of the orders that were searched is one."]}}